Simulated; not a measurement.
{"title": "On bare bixbyite Sc₂O₃(111), one Sc atom takes 1 CH₃COO", "sort": "removal by an acid", "process": "A model of a step in thermal atomic layer etching. Materials and reagents are varied systematically, so this pair needn't be a known or workable etch.", "surface": "bare bixbyite Sc₂O₃(111). The reacting atom is one of the top Sc atoms, chosen for its low coordination. It starts with 5 O as neighbours.", "notation": "Each energy is that of its equation's right side less the left, so it's negative where energy is released. What isn't in square brackets is a gas.", "series": [{"series": "On oxides, a metal atom takes 1 CH₃COO", "what_changes": "the surface", "here": "bare bixbyite Sc₂O₃(111)"}, {"series": "On the (111) face of a bixbyite oxide, a metal atom takes 1 CH₃COO", "what_changes": "the compound", "here": "Sc₂O₃"}, {"series": "On bare bixbyite Sc₂O₃(111), one Sc atom takes 1 of an anionic ligand", "what_changes": "the ligand", "here": "CH₃COO"}, {"series": "On bare bixbyite Sc₂O₃(111), one Sc atom takes one CH₃COO after another", "what_changes": "their number", "here": 1}], "method": {"slab": "The slab was cut from the crystal, at r²SCAN+rVV10's lattice, as a stoichiometric and nonpolar one whose ending the learned potential PET-MAD chose. Both its sides were relaxed in r²SCAN+rVV10 before its lowest atoms were held. For this record DFT relaxed all but the 34 held atoms of the slab's 120 (Sc₄₈O₇₂), in a periodic cell of 13.88 by 13.88 Å at 60° (1.67 nm²) that is 27.5 Å high.", "dft": "Plane-wave PAW DFT in our DFT code, with a cutoff of 570 eV (around which the plane waves fade out), the Γ point alone, Gaussian smearing of 0.02 eV and a dipole correction. Each gas is one molecule in a box, at the same cutoff. Structures were converged on r²SCAN+rVV10's own forces, to 0.03 eV/Å unless a doubt says otherwise, by our optimiser, in which a learned potential only chooses the next point. Each energy is then a single point with a search for lower electronic states, magnetic ones included. The values in HSE06-D3(BJ), rev-vdW-DF2, RPBE and ωB97M-V are such single points on r²SCAN+rVV10's structures, and not those methods' own minima or saddles. RPBE has no dispersion term, so can put a state that dispersion binds, as it does a large adsorbed molecule, far too high.", "search": "Each changed surface was searched with the potential PET-MAD-S 1.6, learned from r²SCAN without spin, with D3(BJ) added, in 432 relaxations from random starts, short hot dynamics, ligands placed anew, hops of anions and hops of protons. Only forms in which every ligand is whole and bonded to the reacting atom, and no other metal atom has moved by over 1.6 Å, were counted. Those counts include a deeper search, from new starts and with more moves of anions, for the surface with 1 CH₃COO on its Sc atom and 1 H on its O atoms. Molecules' shapes and spins were searched with the learned potential OrbMol-v2. DFT relaxed the lowest one or few of each, and its own lowest is given. A lower form may exist."}, "known_errors": ["This sort missed our check against whether acetylacetone etches oxide powders continuously, a little or not at all, which tests only an order. Over 9 cases, the energy of an atom's whole removal from one flat face in r²SCAN+rVV10 put 7 of 20 like pairs (35%) in the measured order, where the mark was 75% and chance gives 50%. So these energies alone don't tell which oxides an acid etches. No other acid was tested. Split afterwards, 4 of 6 pairs of one valence were right, but only 3 of the other 14. The likely reason is that these energies lack the entropy of the gas that is used up, and so favour a metal that takes more ligands.", "A search with twice the effort and another seed led DFT to a form of one of the changed surfaces over 0.1 eV lower in 11 of 46 repeated cases (by up to 1.33 eV). Those repeats were made without any deeper search. On halides, slabs with 1.5 to 2.1 times the atoms changed 12 cases' energies by 0.076 eV on average (2.1% of their mean size), and by at most 0.22. VASP, on the same structures and where it found the same total moments, changed 26 cases' energies by 0.035 eV on average (1.3% of their mean size), and by at most 0.18. A finer k-mesh changed 24 cases' energies by 0.007 eV on average (0.2% of their mean size), and by at most 0.08.", "With two or more ligands on the atom, one search alone can miss a far lower form. ", "Molecules and crystals passed our check of the changes between like cases, against measured or tabulated enthalpies, which include the vibrations that these energies lack. r²SCAN+rVV10's mean errors, with their shares of the enthalpies' mean size, were 0.17 eV (5%) for 19 sublimations of halides, 0.10 eV (9%) for 13 gaseous dimers and adducts, 0.31 eV (33%) for 9 gas reactions that each exchange two to four F for Cl (half of it from InF₃ alone) and 0.33 eV (35%) for 4 reactions that form gaseous acetylacetonates. In the first two groups its values mostly lie above the enthalpies. On r²SCAN+rVV10's structures the four shares were 4, 8, 50 and 52% in HSE06-D3(BJ); 11, 10, 39 and 46% in rev-vdW-DF2; 43, 42, 41 and 53% in RPBE; 4, 5, 35 and 24% in ωB97M-V.", "Energies are electronic ones, extrapolated to no smearing, with no zero-point, thermal or entropy terms and no spin–orbit coupling. They hold for this slab and coverage, and the slab's size wasn't varied for this case.", "These are differences between minima. No barrier was calculated, nor any decomposition of the ligands, and each gas is the one written molecule, though some would condense or form larger ones."], "values": [{"quantity": "energy to take up the last ligand from its acid", "definition": "[the starting surface] + CH₃COOH → [the surface with 1 CH₃COO on its Sc atom and 1 H on its O atoms]", "eV": {"r²SCAN+rVV10": -2.39, "HSE06-D3(BJ)": -2.42, "rev-vdW-DF2": -2.07, "RPBE": -1.29, "ωB97M-V": -2.49}, "agreement": "The 4 methods with dispersion agree on the sign, and span 0.42 eV, or 18% of r²SCAN+rVV10's value. RPBE, without dispersion, has the same sign as r²SCAN+rVV10."}], "notes": ["In the search for the surface with 1 CH₃COO on its Sc atom and 1 H on its O atoms, the learned potential met a form 0.61 eV below its own lowest, in which a ligand was no longer bonded to the reacting atom, and which DFT didn't calculate. That form was passed over, so the state may be metastable."], "states": {"about": "All of these are r²SCAN+rVV10's, unless a key names another method. An atom's number is its place in the cell, and a bonded neighbour is any atom within about 1.3 times the sum of the covalent radii. A slab's gap and edges are those of the whole thin slab at its k-points, surface states and underside included, so they aren't the material's own. The dipole is the whole cell's, and is positive where its positive end is on top. Numbers differ from state to state. Positions are those of the reacting atom, its ligands and their bonded neighbours, or of the atoms around a vacancy, with the vacuum along +z.", "each": [{"state": "the starting surface", "formula": "Sc₄₈O₇₂", "bonded_neighbours_Å": {"Sc23": "O100 2.03, O74 2.04, O104 2.08, O101 2.09, O83 2.23"}, "bonds_that_tie_it_to_the_surface_Å": {"Sc23": [2.03, 2.04, 2.08, 2.09, 2.23]}, "bader_charges_e": {"Sc23": 2.08}, "gap_eV": {"r²SCAN+rVV10": 4.13, "HSE06-D3(BJ)": 5.11}, "band_edges_from_the_vacuum_eV": {"r²SCAN+rVV10": {"highest_filled": -6.4, "lowest_empty": -2.27}, "HSE06-D3(BJ)": {"highest_filled": -7.08, "lowest_empty": -1.97}}, "dipole_e_Å": 0.0, "positions_Å": "Sc23 18.87 11.12 12.78; O74 19.23 11.01 10.78; O83 17.01 12.08 12.01; O100 17.41 9.79 13.26; O101 19.23 13.15 13.15; O104 20.63 10.08 13.15"}, {"state": "the surface with 1 CH₃COO on its Sc atom and 1 H on its O atoms", "formula": "Sc₄₈C₂H₄O₇₄", "other_starts_relaxed_by_dft_lie_higher_by_eV": [0.0, 0.0, 0.09], "bonded_neighbours_Å": {"Sc23": "O100 2.02, O104 2.09, O101 2.12, O74 2.16, O121 2.21, O83 2.27", "H128": "O97 0.96"}, "bonds_that_tie_it_to_the_surface_Å": {"Sc23": [2.02, 2.09, 2.12, 2.16, 2.27]}, "ligands'_bonds_to_metal_atoms_Å": ["CH₃COO: O121–Sc23 2.21, O124–Sc22 2.13"], "rise_from_its_starting_place_Å": 0.14, "bader_charges_e": {"Sc23": 2.12, "O121": -1.29, "O124": -1.31, "sum over the ligands": -0.8}, "gap_eV": {"r²SCAN+rVV10": 4.14, "HSE06-D3(BJ)": 5.12}, "band_edges_from_the_vacuum_eV": {"r²SCAN+rVV10": {"highest_filled": -6.11, "lowest_empty": -1.97}, "HSE06-D3(BJ)": {"highest_filled": -6.79, "lowest_empty": -1.68}}, "dipole_e_Å": 0.26, "positions_Å": "Sc22 15.72 10.72 12.76; Sc23 18.87 11.16 12.92; O74 19.25 11.02 10.80; O83 17.02 12.09 11.99; O97 13.82 9.88 13.70; O100 17.47 9.72 13.10; O101 19.27 13.24 13.00; O104 20.65 10.08 13.18; O121 18.07 11.70 14.92; C122 16.91 11.73 15.39; C123 16.73 11.93 16.87; O124 15.85 11.63 14.69; H125 16.23 12.88 17.04; H126 17.69 11.92 17.38; H127 16.08 11.15 17.27; H128 13.80 10.02 14.65"}, {"state": "CH₃COOH", "formula": "C₂H₄O₂", "bonded_neighbours_Å": {"H1": "O2 0.97"}, "bader_charges_e": {"H1": 0.59, "O5": -1.23}}]}, "run_times": ["r²SCAN+rVV10 relaxation in our DFT code, with the learned potential PET-MAD choosing the steps, 5 runs (120 to 128 atoms): 40 to 225 s each on 16 vCPUs (AMD EPYC, Intel Xeon).", "r²SCAN+rVV10 single point in our DFT code, with a search for lower electronic states, 5 runs (120 to 128 atoms): 96 to 298 s each on 16 vCPUs (AMD EPYC, Intel Xeon, Intel Xeon 6975P-C).", "search for low forms with the learned potential PET-MAD and D3(BJ), 4 runs (122 to 128 atoms): 1,616 to 4,020 s each on 16 vCPUs (AMD EPYC, Intel Xeon).", "search for low forms with the learned potential PET-MAD and D3(BJ) (120 atoms): 2,030 s on 32 vCPUs (Intel Xeon).", "rev-vdW-DF2 single point in our DFT code, with a search for lower electronic states, 2 runs (120 to 128 atoms): 44 to 67 s each on 16 vCPUs (AMD EPYC).", "RPBE single point in our DFT code, with a search for lower electronic states, 2 runs (120 to 128 atoms): 34 to 111 s each on 16 vCPUs (AMD EPYC, Intel Xeon).", "HSE06-D3(BJ) single point in our DFT code, with a search for lower electronic states (120 atoms): 22 s on one H200.", "ωB97M-V single point in our DFT code, with a search for lower electronic states (120 atoms): 44 s on one H200.", "HSE06-D3(BJ) single point in our DFT code, with a search for lower electronic states (128 atoms): 24 s on one H100.", "ωB97M-V single point in our DFT code, with a search for lower electronic states (128 atoms): 54 s on one H100.", "search for a molecule's low forms with the learned potential OrbMol-v2 (8 atoms): 14 s on 8 vCPUs (Intel Xeon).", "r²SCAN+rVV10 relaxation of a molecule in our DFT code, with the learned potential OrbMol-v2 choosing the steps (8 atoms): 18 s on 16 vCPUs (AMD EPYC).", "r²SCAN+rVV10 single point of a molecule in our DFT code, with a search for lower electronic states (8 atoms): 40 s on 8 vCPUs (AMD EPYC).", "rev-vdW-DF2 single point of a molecule in our DFT code, with a search for lower electronic states (8 atoms): 25 s on 8 vCPUs (AMD EPYC).", "RPBE single point of a molecule in our DFT code, with a search for lower electronic states (8 atoms): 12 s on 8 vCPUs (AMD EPYC).", "HSE06-D3(BJ) single point of a molecule in our DFT code, with a search for lower electronic states (8 atoms): 28 s on 8 vCPUs (AMD EPYC).", "ωB97M-V single point of a molecule in our DFT code, with a search for lower electronic states (8 atoms): 117 s on 8 vCPUs (AMD EPYC)."]}